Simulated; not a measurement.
{"material": "Cd₀.₆₂₅Mg₀.₃₇₅Te/InSb on InSb(110)", "family": "junctions between semiconductors of different families", "design": {"substrate": "InSb", "face": "110", "first": "Cd0.625Mg0.375Te", "second": "InSb"}, "junction": "Cd₀.₆₂₅Mg₀.₃₇₅Te/InSb on InSb(110)", "substrate": "InSb", "face": "110", "method": "VASP. Each layer is strained to the substrate's lattice and relaxed in r²SCAN+rVV10. Its band edges are HSE06's, plus the shift that spin–orbit coupling gives the valence edge in r²SCAN. A superlattice of the two, relaxed in r²SCAN, lines them up. An alloy's conduction edge is the centre of its lowest unfolded valley. Its valence edge comes from the centre of its cell's three top levels, split again by the standard three-band formula, with its parents' calculated splitting under this strain and the cell's own strength of spin–orbit coupling.", "check_against_measurements": {"summary": "Against 14 measured junctions between families, the barrier for holes missed by 0.38 eV on average and by up to 0.75. Ten have germanium or its tin alloy as one side, six of them from one laboratory, and all ten steps came out too large in size. Only two join a III–V to a II–VI, and both came out about 0.2 eV too small. The other two, with silicon and copper chloride, came out 0.6 eV too small, and silicon-rich layers were left out of these rules after that was seen. Ten were measured on (001), where the offset depends on the interface's make-up, and all were calculated on (110). Barriers for electrons missed by 0.34 on average, their changes were no better than predicting none, and the gaps weren't scored.", "properties": {"barrier for holes": {"bar": "missed, with values 0.38 eV off on average against a bar of 0.34, though its error in a change is 0.17 where predicting no change has 0.49", "least_change_taken_as_resolved": "0.65 eV"}}, "failed": {"barrier for electrons": "an error in a change of 0.34 eV, against a bar of 0.17 and 0.33 for predicting no change"}}, "limits": "The atoms are at rest and the interfaces abrupt. Each layer is taken as coherent and uniform, whether or not it could be grown so. This method's gaps are mostly too small, by up to about 0.3 eV in cubic III–V compounds, 0.5 in cubic II–VI ones and 0.9 in ZnO, so it can close a narrow gap that is really open. Real interfaces between families mix and dope each other, which is left out. Against the centre of the top levels in cells of 256 atoms, in r²SCAN without spin–orbit coupling, an alloy's valence edge was mostly within 0.04 eV, but up to 0.12 too low in alloys of very unlike anions, whose highest, partly localised level lay up to 0.18 above it. The small cell also mixes the valleys, so the conduction edge can lie 0.3 eV above the cell's lowest level, and is then uncertain by about 0.1.", "definition": "A barrier is the step in energy that a carrier meets in passing from the first layer into the second, as the mean of the superlattice's two interfaces. For electrons it is the second layer's conduction edge less the first's, and for holes the first layer's valence edge less the second's.", "barriers_eV": {"HSE06": {"electrons": -0.759, "holes": -0.999}, "HSE06 with spin–orbit coupling": {"electrons": -0.759, "holes": -0.987}}, "alignment_as_calculated": "of type I, with both carriers in the second layer", "first_layer": {"material": "Cd0.625Mg0.375Te", "cell": "one special quasirandom structure of 32 atoms", "unstrained_a_by_Vegards_law_A": 6.499, "mean_strain_in_plane_percent": 0.43, "strain_along_growth_axis_percent": -0.46, "mean_tensile_stress_in_plane_GPa": 0.3, "mean_bond_lengths_A": {"Cd–Te": 2.832, "Mg–Te": 2.795}, "band_gap_eV": {"HSE06": 2.066, "HSE06 with spin–orbit coupling": 1.823}, "HSE06_valleys_above_conduction_edge_eV": {"Γ": [0.0], "L": [0.9, 0.9, 0.95, 0.95], "X": [1.27, 1.27, 1.27], "Δ": [1.35, 1.35, 1.36]}, "splitting_of_top_two_valence_bands_from_its_parents_under_this_strain_eV": 0.029, "small_cells_own_highest_level_above_the_valence_edge_eV": 0.004, "structure_before_relaxing": {"cell_A": [[9.231, 0.0, 0.0], [0.0, 13.054, 0.0], [0.0, 0.0, 9.167]], "symbols": ["Cd", "Te", "Cd", "Te", "Cd", "Te", "Cd", "Te", "Cd", "Te", "Cd", "Te", "Mg", "Te", "Mg", "Te", "Cd", "Te", "Cd", "Te", "Mg", "Te", "Cd", "Te", "Mg", "Te", "Cd", "Te", "Mg", "Te", "Mg", "Te"], "positions_A": [[0.0, 0.0, 1.146], [0.0, 1.632, 3.438], [2.308, 3.264, 3.438], [2.308, 4.895, 1.146], [0.0, 0.0, 5.73], [0.0, 1.632, 8.021], [2.308, 3.264, 8.021], [2.308, 4.895, 5.73], [0.0, 6.527, 1.146], [0.0, 8.159, 3.438], [2.308, 9.79, 3.438], [2.308, 11.422, 1.146], [0.0, 6.527, 5.73], [0.0, 8.159, 8.021], [2.308, 9.79, 8.021], [2.308, 11.422, 5.73], [4.615, 0.0, 1.146], [4.615, 1.632, 3.438], [6.923, 3.264, 3.438], [6.923, 4.895, 1.146], [4.615, 0.0, 5.73], [4.615, 1.632, 8.021], [6.923, 3.264, 8.021], [6.923, 4.895, 5.73], [4.615, 6.527, 1.146], [4.615, 8.159, 3.438], [6.923, 9.79, 3.438], [6.923, 11.422, 1.146], [4.615, 6.527, 5.73], [4.615, 8.159, 8.021], [6.923, 9.79, 8.021], [6.923, 11.422, 5.73]]}, "structure_after_relaxing": {"cell_A": [[9.231, 0.0, 0.0], [0.0, 13.054, 0.0], [0.0, 0.0, 9.149]], "symbols": ["Cd", "Te", "Cd", "Te", "Cd", "Te", "Cd", "Te", "Cd", "Te", "Cd", "Te", "Mg", "Te", "Mg", "Te", "Cd", "Te", "Cd", "Te", "Mg", "Te", "Cd", "Te", "Mg", "Te", "Cd", "Te", "Mg", "Te", "Mg", "Te"], "positions_A": [[-0.0, -0.019, 1.15], [0.0, 1.638, 3.437], [2.312, 3.27, 3.436], [2.332, 4.925, 1.14], [0.0, -0.031, 5.721], [0.0, 1.639, 8.007], [2.311, 3.267, 7.998], [2.308, 4.949, 5.718], [0.0, 6.539, 1.127], [-0.0, 8.148, 3.457], [2.319, 9.777, 3.443], [2.31, 11.398, 1.124], [-0.0, 6.52, 5.723], [-0.0, 8.192, 7.968], [2.31, 9.772, 8.004], [2.339, 11.422, 5.75], [4.615, -0.007, 1.145], [4.615, 1.62, 3.458], [6.918, 3.27, 3.436], [6.899, 4.925, 1.14], [4.615, -0.01, 5.719], [4.615, 1.622, 7.979], [6.919, 3.267, 7.998], [6.922, 4.949, 5.719], [4.615, 6.535, 1.118], [4.615, 8.112, 3.425], [6.912, 9.778, 3.443], [6.921, 11.398, 1.124], [4.615, 6.527, 5.724], [4.615, 8.169, 7.996], [6.921, 9.772, 8.004], [6.892, 11.422, 5.749]]}}, "second_layer": {"material": "InSb", "cell": "four atoms", "unstrained_a_by_Vegards_law_A": 6.527, "mean_strain_in_plane_percent": 0.0, "strain_along_growth_axis_percent": 0.0, "mean_tensile_stress_in_plane_GPa": 0.0, "mean_bond_lengths_A": {"In–Sb": 2.826}, "band_gap_eV": {"HSE06": 0.308, "HSE06 with spin–orbit coupling": 0.077}, "HSE06_valleys_above_conduction_edge_eV": {"Γ": [-0.0], "L": [0.74, 0.74, 0.74, 0.74], "Δ": [1.42, 1.42, 1.42], "X": [1.55, 1.55, 1.55]}, "r2SCAN_splitting_of_top_two_valence_bands_eV": 0.0, "structure_before_relaxing": {"cell_A": [[4.615, 0.0, 0.0], [0.0, 6.527, 0.0], [0.0, 0.0, 4.615]], "symbols": ["In", "Sb", "In", "Sb"], "positions_A": [[0.0, 0.0, 1.154], [0.0, 1.632, 3.461], [2.308, 3.264, 3.461], [2.308, 4.895, 1.154]]}, "structure_after_relaxing": {"cell_A": [[4.615, 0.0, 0.0], [0.0, 6.527, 0.0], [0.0, 0.0, 4.615]], "symbols": ["In", "Sb", "In", "Sb"], "positions_A": [[0.0, 0.0, 1.154], [0.0, 1.632, 3.461], [2.308, 3.264, 3.461], [2.308, 4.895, 1.154]]}}, "superlattice_before_relaxing": {"cell_A": [[9.231, 0.0, 0.0], [0.0, 13.054, 0.0], [0.0, 0.0, 36.759]], "symbols": ["Cd", "Te", "Cd", "Te", "Cd", "Te", "Cd", "Te", "Cd", "Te", "Cd", "Te", "Mg", "Te", "Mg", "Te", "Cd", "Te", "Cd", "Te", "Mg", "Te", "Cd", "Te", "Mg", "Te", "Cd", "Te", "Mg", "Te", "Mg", "Te", "Cd", "Te", "Cd", "Te", "Cd", "Te", "Cd", "Te", "Cd", "Te", "Cd", "Te", "Mg", "Te", "Mg", "Te", "Cd", "Te", "Cd", "Te", "Mg", "Te", "Cd", "Te", "Mg", "Te", "Cd", "Te", "Mg", "Te", "Mg", "Te", "In", "Sb", "In", "Sb", "In", "Sb", "In", "Sb", "In", "Sb", "In", "Sb", "In", "Sb", "In", "Sb", "In", "Sb", "In", "Sb", "In", "Sb", "In", "Sb", "In", "Sb", "In", "Sb", "In", "Sb", "In", "Sb", "In", "Sb", "In", "Sb", "In", "Sb", "In", "Sb", "In", "Sb", "In", "Sb", "In", "Sb", "In", "Sb", "In", "Sb", "In", "Sb", "In", "Sb", "In", "Sb", "In", "Sb", "In", "Sb", "In", "Sb", "In", "Sb"], "positions_A": [[9.231, 13.035, 1.15], [0.0, 1.638, 3.437], [2.312, 3.27, 3.436], [2.332, 4.925, 1.14], [0.0, 13.023, 5.721], [0.0, 1.639, 8.007], [2.311, 3.267, 7.998], [2.308, 4.949, 5.718], [0.0, 6.539, 1.127], [9.231, 8.148, 3.457], [2.319, 9.777, 3.443], [2.31, 11.398, 1.124], [9.231, 6.52, 5.723], [9.23, 8.192, 7.968], [2.31, 9.772, 8.004], [2.339, 11.422, 5.75], [4.615, 13.047, 1.145], [4.615, 1.62, 3.458], [6.918, 3.27, 3.436], [6.899, 4.925, 1.14], [4.615, 13.044, 5.719], [4.615, 1.622, 7.979], [6.919, 3.267, 7.998], [6.922, 4.949, 5.719], [4.615, 6.535, 1.118], [4.615, 8.112, 3.425], [6.912, 9.778, 3.443], [6.921, 11.398, 1.124], [4.615, 6.527, 5.724], [4.615, 8.169, 7.996], [6.921, 9.772, 8.004], [6.892, 11.422, 5.749], [9.231, 13.035, 10.299], [0.0, 1.638, 12.586], [2.312, 3.27, 12.584], [2.332, 4.925, 10.288], [0.0, 13.023, 14.87], [0.0, 1.639, 17.156], [2.311, 3.267, 17.147], [2.308, 4.949, 14.867], [0.0, 6.539, 10.275], [9.231, 8.148, 12.606], [2.319, 9.777, 12.592], [2.31, 11.398, 10.273], [9.231, 6.52, 14.872], [9.23, 8.192, 17.117], [2.31, 9.772, 17.153], [2.339, 11.422, 14.898], [4.615, 13.047, 10.294], [4.615, 1.62, 12.606], [6.918, 3.27, 12.584], [6.899, 4.925, 10.289], [4.615, 13.044, 14.867], [4.615, 1.622, 17.128], [6.919, 3.267, 17.147], [6.922, 4.949, 14.867], [4.615, 6.535, 10.267], [4.615, 8.112, 12.574], [6.912, 9.778, 12.592], [6.921, 11.398, 10.273], [4.615, 6.527, 14.872], [4.615, 8.169, 17.145], [6.921, 9.772, 17.153], [6.892, 11.422, 14.898], [0.0, 0.0, 19.451], [0.0, 1.632, 21.759], [2.308, 3.264, 21.759], [2.308, 4.895, 19.451], [0.0, 0.0, 24.067], [0.0, 1.632, 26.374], [2.308, 3.264, 26.374], [2.308, 4.895, 24.067], [0.0, 0.0, 28.682], [0.0, 1.632, 30.989], [2.308, 3.264, 30.989], [2.308, 4.895, 28.682], [0.0, 0.0, 33.297], [0.0, 1.632, 35.605], [2.308, 3.264, 35.605], [2.308, 4.895, 33.297], [0.0, 6.527, 19.451], [0.0, 8.159, 21.759], [2.308, 9.79, 21.759], [2.308, 11.422, 19.451], [0.0, 6.527, 24.067], [0.0, 8.159, 26.374], [2.308, 9.79, 26.374], [2.308, 11.422, 24.067], [0.0, 6.527, 28.682], [0.0, 8.159, 30.989], [2.308, 9.79, 30.989], [2.308, 11.422, 28.682], [0.0, 6.527, 33.297], [0.0, 8.159, 35.605], [2.308, 9.79, 35.605], [2.308, 11.422, 33.297], [4.615, 0.0, 19.451], [4.615, 1.632, 21.759], [6.923, 3.264, 21.759], [6.923, 4.895, 19.451], [4.615, 0.0, 24.067], [4.615, 1.632, 26.374], [6.923, 3.264, 26.374], [6.923, 4.895, 24.067], [4.615, 0.0, 28.682], [4.615, 1.632, 30.989], [6.923, 3.264, 30.989], [6.923, 4.895, 28.682], [4.615, 0.0, 33.297], [4.615, 1.632, 35.605], [6.923, 3.264, 35.605], [6.923, 4.895, 33.297], [4.615, 6.527, 19.451], [4.615, 8.159, 21.759], [6.923, 9.79, 21.759], [6.923, 11.422, 19.451], [4.615, 6.527, 24.067], [4.615, 8.159, 26.374], [6.923, 9.79, 26.374], [6.923, 11.422, 24.067], [4.615, 6.527, 28.682], [4.615, 8.159, 30.989], [6.923, 9.79, 30.989], [6.923, 11.422, 28.682], [4.615, 6.527, 33.297], [4.615, 8.159, 35.605], [6.923, 9.79, 35.605], [6.923, 11.422, 33.297]]}, "superlattice_after_relaxing": {"cell_A": [[9.231, 0.0, 0.0], [0.0, 13.054, 0.0], [0.0, 0.0, 36.759]], "symbols": ["Cd", "Te", "Cd", "Te", "Cd", "Te", "Cd", "Te", "Cd", "Te", "Cd", "Te", "Mg", "Te", "Mg", "Te", "Cd", "Te", "Cd", "Te", "Mg", "Te", "Cd", "Te", "Mg", "Te", "Cd", "Te", "Mg", "Te", "Mg", "Te", "Cd", "Te", "Cd", "Te", "Cd", "Te", "Cd", "Te", "Cd", "Te", "Cd", "Te", "Mg", "Te", "Mg", "Te", "Cd", "Te", "Cd", "Te", "Mg", "Te", "Cd", "Te", "Mg", "Te", "Cd", "Te", "Mg", "Te", "Mg", "Te", "In", "Sb", "In", "Sb", "In", "Sb", "In", "Sb", "In", "Sb", "In", "Sb", "In", "Sb", "In", "Sb", "In", "Sb", "In", "Sb", "In", "Sb", "In", "Sb", "In", "Sb", "In", "Sb", "In", "Sb", "In", "Sb", "In", "Sb", "In", "Sb", "In", "Sb", "In", "Sb", "In", "Sb", "In", "Sb", "In", "Sb", "In", "Sb", "In", "Sb", "In", "Sb", "In", "Sb", "In", "Sb", "In", "Sb", "In", "Sb", "In", "Sb", "In", "Sb"], "positions_A": [[9.231, 13.039, 1.085], [-0.0, 1.55, 3.458], [2.312, 3.178, 3.455], [2.321, 4.849, 1.148], [0.0, 12.946, 5.743], [-0.0, 1.579, 8.016], [2.315, 3.205, 7.997], [2.31, 4.889, 5.719], [-0.0, 6.529, 1.088], [9.231, 8.053, 3.488], [2.312, 9.684, 3.452], [2.31, 11.359, 1.157], [9.231, 6.45, 5.756], [9.23, 8.128, 7.984], [2.314, 9.694, 8.0], [2.341, 11.343, 5.753], [4.615, 13.05, 1.098], [4.615, 1.532, 3.492], [6.918, 3.178, 3.455], [6.909, 4.849, 1.148], [4.615, 12.959, 5.739], [4.615, 1.552, 7.983], [6.916, 3.205, 7.997], [6.921, 4.889, 5.719], [4.615, 6.463, 1.16], [4.615, 8.027, 3.462], [6.918, 9.684, 3.452], [6.921, 11.359, 1.157], [4.615, 6.461, 5.76], [4.615, 8.102, 8.017], [6.916, 9.694, 8.0], [6.889, 11.343, 5.753], [9.231, 12.967, 10.302], [-0.0, 1.568, 12.594], [2.316, 3.202, 12.577], [2.339, 4.865, 10.287], [0.0, 12.945, 14.875], [0.0, 1.582, 17.158], [2.316, 3.255, 17.208], [2.309, 4.869, 14.862], [-0.0, 6.471, 10.289], [9.231, 8.071, 12.628], [2.318, 9.702, 12.573], [2.309, 11.325, 10.259], [9.231, 6.425, 14.877], [9.231, 8.113, 17.123], [2.307, 9.721, 17.142], [2.341, 11.344, 14.877], [4.615, 12.977, 10.297], [4.615, 1.542, 12.619], [6.915, 3.202, 12.577], [6.892, 4.865, 10.287], [4.615, 12.96, 14.871], [4.615, 1.559, 17.127], [6.915, 3.255, 17.208], [6.921, 4.869, 14.862], [4.615, 6.477, 10.282], [4.615, 8.037, 12.589], [6.912, 9.702, 12.573], [6.921, 11.325, 10.259], [4.615, 6.432, 14.87], [4.615, 8.112, 17.122], [6.923, 9.721, 17.142], [6.889, 11.344, 14.877], [0.0, -0.037, 19.542], [0.0, 1.721, 21.747], [2.308, 3.356, 21.755], [2.309, 4.934, 19.424], [0.0, 0.085, 24.055], [0.0, 1.713, 26.366], [2.308, 3.343, 26.377], [2.308, 4.975, 24.069], [0.0, 0.079, 28.671], [0.0, 1.712, 30.978], [2.308, 3.346, 30.99], [2.308, 4.977, 28.682], [0.0, 0.097, 33.295], [0.0, 1.667, 35.631], [2.309, 3.262, 35.503], [2.312, 4.999, 33.286], [0.0, 6.532, 19.55], [0.0, 8.271, 21.763], [2.307, 9.911, 21.734], [2.307, 11.419, 19.361], [0.0, 6.608, 24.051], [0.0, 8.238, 26.362], [2.308, 9.87, 26.37], [2.308, 11.507, 24.065], [0.0, 6.609, 28.671], [0.0, 8.243, 30.977], [2.308, 9.875, 30.992], [2.308, 11.502, 28.679], [-0.0, 6.627, 33.293], [-0.0, 8.199, 35.626], [2.329, 9.772, 35.512], [2.309, 11.517, 33.296], [4.615, -0.037, 19.533], [4.615, 1.72, 21.74], [6.923, 3.356, 21.755], [6.922, 4.934, 19.424], [4.615, 0.085, 24.049], [4.615, 1.712, 26.362], [6.923, 3.343, 26.377], [6.923, 4.975, 24.069], [4.615, 0.079, 28.669], [4.615, 1.713, 30.975], [6.923, 3.346, 30.99], [6.923, 4.977, 28.682], [4.615, 0.098, 33.291], [4.615, 1.661, 35.631], [6.921, 3.262, 35.503], [6.919, 4.999, 33.286], [4.615, 6.535, 19.552], [4.615, 8.273, 21.766], [6.923, 9.911, 21.734], [6.924, 11.419, 19.361], [4.615, 6.609, 24.054], [4.615, 8.238, 26.366], [6.923, 9.87, 26.37], [6.923, 11.507, 24.065], [4.615, 6.609, 28.677], [4.615, 8.242, 30.984], [6.923, 9.875, 30.992], [6.923, 11.502, 28.679], [4.615, 6.645, 33.314], [4.615, 8.15, 35.691], [6.901, 9.772, 35.512], [6.921, 11.517, 33.296]]}, "run_times": ["r²SCAN+rVV10 relaxation of a strained layer in VASP, 2 runs (4 to 32 atoms): 134 to 3,984 s each on 16 vCPUs (AMD EPYC).", "r²SCAN and HSE06 levels of a strained layer in VASP, 2 runs (4 to 32 atoms): 279 to 2,984 s each on 16 vCPUs (AMD EPYC, Intel Xeon).", "r²SCAN levels of a strained layer, without and with spin–orbit coupling, in VASP, 2 runs (4 to 32 atoms): 91 to 983 s each on 16 vCPUs (AMD EPYC).", "r²SCAN relaxation of the superlattice in VASP (128 atoms): 4,396 s on 60 vCPUs (Intel Xeon)."]}